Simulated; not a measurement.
{"reaction": "La(triaz)3 → La(triaz)2 + triaz", "what": "Loss of triaz from tris(1,3-diisopropyltriazenido)lanthanum as a radical, in the gas", "ligands": {"triaz": "1,3-diisopropyltriazenido"}, "about": "Each species is calculated as one uncharged molecule in vacuum, in its lowest form found, whatever its form in a real solid, liquid or vapour. Molecules are chosen to fill series, and some have never been made.", "series": ["Loss of triaz from M(triaz)3 as a radical, in the gas", "Loss of X from LaX3 as a radical, in the gas"], "method": {"program": "The DFT code, in Gaussian basis sets, with all electrons and scalar relativity (X2C).", "structures": "Shapes, conformers and spins were searched with the learned potential OrbMol-v2. The lowest few of each spin were then relaxed in PBE0-D3(BJ), which also gave the harmonic vibrations. That used x2c-TZVPPall on C and H, and the energies' basis on other atoms.", "energies": "Single points on those structures, each with a search for lower electronic states, in x2c-TZVPPall (quadruple zeta from K on) with added diffuse functions, and with no counterpoise correction. Open shells are unrestricted, and so is a singlet where that lowers it. Each species has the spin that is lowest in ωB97M-V, which is the main method. ωB97M(2) is a double hybrid. Its second-order term can fail badly for a partly filled d shell, above all in the first row.", "thermal_terms": "An ideal gas at 1 bar, of rigid rotors with PBE0-D3(BJ)'s unscaled harmonic vibrations. The entropy of modes under about 100 cm⁻¹ is damped by Grimme's formula. Only one conformer counts, so entropies and free energies of floppy molecules are rough. All the methods share these terms, and the spin–orbit shift.", "charges_and_bond_orders": "Intrinsic charges and spin populations come from the DFT code's own form of intrinsic atomic orbitals, and bond orders are Wiberg–Mayer indices in similar orbitals.", "spin_orbit_coupling": "Its shift is that of self-consistent two-component PBE0, in a triple-zeta basis with spin–orbit core potentials on heavy atoms. A light degenerate radical has its first-order lowering instead, and a free F, Cl or Br atom has its hydride's shift plus that lowering (an atom's from the DFT code's built-in PBE atom)."}, "check_against_measurements": "This reaction counts as unchecked, as the check had too few cases like it. On 30 measured transition metals' bond enthalpies (nearly all to F, Cl or methyl, and none of them to Zr or Hf), ωB97M-V is off by a mean of 18 kJ/mol (4.8%), and passes the marks that were set beforehand.", "check_of_the_search": "Of 139 random reactions that were searched again, with 2.5 times the effort and other random starts, 0 of 263 species and 2 of 32 saddles came out over 4 kJ/mol lower. The largest fall in a barrier was 41 kJ/mol (13%). The reaction enthalpies moved by a mean of 0.1 kJ/mol (0.04%). That leaves out 1 whose repeat hadn't ended.", "doubts": ["Some of these results are doubtful; see the notes after them."], "products_less_reactants": {"enthalpy_at_298_K_kJ_per_mol": {"ωB97M-V": 464.2, "PBE0-D3(BJ)": 422.0, "r²SCAN-D4": 397.3, "ωB97M(2)": 455.9}, "agreement": "The 4 values agree on its sign. They span 67 kJ/mol, or 14% of ωB97M-V's.", "its_parts_kJ_per_mol": {"ωB97M-V electronic energy": 472.3, "spin–orbit shift": -0.3, "PBE0-D3(BJ) zero-point energy": -6.7, "heating to 298 K": -1.1}, "PBE0-D3(BJ)_entropy_at_298_K_J_per_mol_K": 221, "ωB97M-V_Gibbs_energy_at_1_bar_kJ_per_mol": {"298 K": 398, "500 K": 350, "700 K": 302}, "D3(BJ)_dispersion's_part_of_PBE0's_value_kJ_per_mol": 36.5}, "the_broken_bond_in_PBE0-D3(BJ)": {"ligand": "triaz", "binds": "by 2 of its 2 possible donor atoms", "distances_Å": {"La–N": [2.511, 2.511]}, "sum_of_those_bonds'_orders": 0.96, "ligand's_intrinsic_charge_e": -0.38, "ligand's_Bader_charge_e": -0.73, "electronic_energy_to_part_the_unrelaxed_fragments_kJ_per_mol": 475, "their_relaxation_afterwards_kJ_per_mol": {"the rest": -17, "the ligand": -29}}, "ceilings_on_the_rate": {"method": "A rough ceiling, as no path was searched: the equilibrium constant, times the rate at which the two products would rejoin if every collision of hard spheres 5 Å across did so, and at most kT/h. A barrier to rejoining, a change of spin or the need to line up makes the real rate lower, perhaps by powers of ten. It's the forward rate alone, in the high-pressure limit, so a small molecule at a reactor's pressure can be far slower, and a surface far faster. The rates aren't checked against measurements, and an error of 10 kJ/mol changes one 8-fold at 300 °C. The methods share their entropies, whose error can be tenfold too, and isn't in the spread.", "200 °C": {"log10_of_the_rate_per_s": {"ωB97M-V": -29.8, "PBE0-D3(BJ)": -25.1, "r²SCAN-D4": -22.4, "ωB97M(2)": -28.9}, "spread_across_methods_in_powers_of_ten": 7.4, "in_ωB97M-V": {"set_by": "the products' parting", "ΔH_kJ_per_mol": 462, "log10_of_the_prefactor_of_exp(−ΔH/RT)_per_s": 21.2}}, "300 °C": {"log10_of_the_rate_per_s": {"ωB97M-V": -20.8, "PBE0-D3(BJ)": -16.9, "r²SCAN-D4": -14.7, "ωB97M(2)": -20.0}, "spread_across_methods_in_powers_of_ten": 6.1, "in_ωB97M-V": {"set_by": "the products' parting", "ΔH_kJ_per_mol": 461, "log10_of_the_prefactor_of_exp(−ΔH/RT)_per_s": 21.2}}, "400 °C": {"log10_of_the_rate_per_s": {"ωB97M-V": -14.4, "PBE0-D3(BJ)": -11.2, "r²SCAN-D4": -9.2, "ωB97M(2)": -13.8}, "spread_across_methods_in_powers_of_ten": 5.2, "in_ωB97M-V": {"set_by": "the products' parting", "ΔH_kJ_per_mol": 459, "log10_of_the_prefactor_of_exp(−ΔH/RT)_per_s": 21.2}}}, "species": [{"species": "La(triaz)3", "name": "tris(1,3-diisopropyltriazenido)lanthanum", "formula": "C18H42LaN9", "spin": "singlet", "starts_relaxed": {"by the learned potential": 48, "by DFT, until clearly higher": 2}, "in_PBE0-D3(BJ)": {"bonds_to_the_centre": [{"ligand": "triaz", "count": 1, "binds": "by 2 of its 2 possible donor atoms", "distances_Å": {"La–N": [2.511, 2.511]}, "sum_of_those_bonds'_orders": 0.96, "ligand's_intrinsic_charge_e": -0.38}, {"ligand": "triaz", "count": 1, "binds": "by 2 of its 2 possible donor atoms", "distances_Å": {"La–N": [2.496, 2.524]}, "sum_of_those_bonds'_orders": 0.96, "ligand's_intrinsic_charge_e": -0.38}, {"ligand": "triaz", "count": 1, "binds": "by 2 of its 2 possible donor atoms", "distances_Å": {"La–N": [2.499, 2.506]}, "sum_of_those_bonds'_orders": 0.97, "ligand's_intrinsic_charge_e": -0.37}], "angles_degrees": {"N–La–N": [51, 96, 98, 101, 107, 108, 118, 121, 130, 133, 134]}, "centre's_charge_e": {"intrinsic": 1.12, "Bader": 2.19}, "dipole_moment_D": 0.7, "highest_filled_level_eV": -5.98, "orbital_gap_eV": 5.06, "zero_point_energy_kJ_per_mol": 1601.2, "entropy_at_298_K_J_per_mol_K": 943, "strongest_harmonic_infrared_bands_[cm⁻¹,km/mol]": [[1399, 708], [1417, 236], [1430, 280], [3120, 270], [3131, 312]], "atoms_Å": "La 0.000 0.000 0.000; C 2.537 -2.848 1.800; C 3.222 -1.763 0.990; C 3.880 -0.724 1.886; N 2.234 -1.140 0.125; N 2.727 -0.657 -0.961; N 1.863 -0.028 -1.683; C 2.405 0.480 -2.930; C 1.791 1.838 -3.221; C 2.146 -0.503 -4.062; H 1.750 -2.419 2.426; H 3.249 -3.350 2.458; H 2.082 -3.595 1.148; H 3.990 -2.215 0.352; H 3.130 -0.224 2.504; H 4.385 0.032 1.283; H 4.616 -1.186 2.548; H 3.488 0.591 -2.804; H 0.707 1.751 -3.339; H 1.993 2.541 -2.411; H 2.190 2.257 -4.146; H 2.606 -1.467 -3.843; H 2.551 -0.131 -5.006; H 1.072 -0.661 -4.191; C 0.722 0.283 4.539; C -0.552 0.503 3.738; C -1.435 -0.734 3.756; N -0.222 0.850 2.366; N -0.540 2.053 2.044; N -0.281 2.343 0.811; C -0.628 3.705 0.446; C -1.348 3.698 -0.892; C 0.624 4.568 0.395; H 0.489 0.044 5.578; H 1.349 1.176 4.521; H 1.298 -0.546 4.122; H -1.103 1.348 4.166; H -0.917 -1.583 3.303; H -1.697 -1.009 4.780; H -2.357 -0.568 3.196; H -1.300 4.097 1.217; H -0.700 3.292 -1.674; H -1.628 4.709 -1.191; H -2.255 3.092 -0.846; H 1.121 4.578 1.366; H 0.380 5.597 0.120; H 1.328 4.175 -0.343; C -4.227 0.291 -1.897; C -2.963 -0.425 -2.351; C -2.217 0.379 -3.402; N -2.088 -0.661 -1.217; N -2.145 -1.868 -0.761; N -1.384 -2.065 0.258; C -1.392 -3.444 0.738; C -0.829 -4.405 -0.299; C -2.775 -3.862 1.212; H -3.977 1.254 -1.443; H -4.759 -0.306 -1.155; H -4.897 0.475 -2.740; H -3.239 -1.400 -2.768; H -2.849 0.566 -4.271; H -1.915 1.350 -3.000; H -1.322 -0.149 -3.737; H -0.720 -3.440 1.601; H -1.473 -4.429 -1.179; H 0.169 -4.092 -0.614; H -0.760 -5.417 0.107; H -3.147 -3.172 1.972; H -3.477 -3.862 0.376; H -2.748 -4.866 1.640"}}, {"species": "La(triaz)2", "name": "bis(1,3-diisopropyltriazenido)lanthanum", "formula": "C12H28LaN6", "spin": "doublet", "⟨S²⟩_in_ωB97M-V": 0.752, "starts_relaxed": {"by the learned potential": 48, "by DFT, until clearly higher": 3}, "in_PBE0-D3(BJ)": {"bonds_to_the_centre": [{"ligand": "triaz", "count": 2, "binds": "by 2 of its 2 possible donor atoms", "distances_Å": {"La–N": [2.449, 2.457]}, "sum_of_those_bonds'_orders": 1.12, "ligand's_intrinsic_charge_e": -0.37}], "angles_degrees": {"N–La–N": [52, 105, 107, 131, 132]}, "centre's_charge_e": {"intrinsic": 0.72, "Bader": 1.57}, "centre's_intrinsic_spin_population": 0.88, "dipole_moment_D": 0.2, "highest_filled_level_eV": -3.14, "orbital_gap_eV": 2.02, "zero_point_energy_kJ_per_mol": 1065.3, "entropy_at_298_K_J_per_mol_K": 724, "strongest_harmonic_infrared_bands_[cm⁻¹,km/mol]": [[1348, 412], [1375, 245], [1383, 676], [3119, 206], [3132, 196]], "atoms_Å": "La 0.000 0.000 0.000; C 1.103 -3.499 2.268; C 2.159 -2.692 1.527; C 2.977 -1.839 2.484; N 1.532 -1.846 0.529; N 1.803 -2.187 -0.689; N 1.218 -1.435 -1.567; C 1.562 -1.762 -2.938; C 2.590 -0.777 -3.475; C 0.302 -1.766 -3.787; H 0.399 -2.834 2.779; H 1.560 -4.143 3.022; H 0.538 -4.125 1.576; H 2.827 -3.380 0.996; H 2.333 -1.131 3.013; H 3.734 -1.269 1.945; H 3.474 -2.461 3.231; H 2.001 -2.766 -2.935; H 2.187 0.239 -3.462; H 3.491 -0.791 -2.860; H 2.866 -1.021 -4.503; H -0.422 -2.490 -3.410; H 0.531 -2.017 -4.824; H -0.169 -0.779 -3.784; C 2.554 2.433 2.874; C 1.049 2.462 2.652; C 0.312 1.672 3.719; N 0.718 1.913 1.349; N 0.696 2.796 0.403; N 0.436 2.279 -0.757; C 0.447 3.247 -1.840; C -0.413 2.714 -2.970; C 1.870 3.521 -2.302; H 2.813 2.850 3.850; H 3.062 3.013 2.103; H 2.926 1.406 2.828; H 0.710 3.504 2.673; H 0.621 0.623 3.703; H 0.530 2.063 4.713; H -0.768 1.714 3.564; H 0.014 4.183 -1.467; H -0.005 1.773 -3.351; H -0.445 3.419 -3.802; H -1.438 2.535 -2.636; H 2.469 3.905 -1.475; H 1.885 4.255 -3.111; H 2.337 2.601 -2.662"}}, {"species": "triaz", "name": "the neutral radical of the 1,3-diisopropyltriazenido ligand", "formula": "C6H14N3", "smiles": "CC(C)[N]N=NC(C)C", "spin": "doublet", "⟨S²⟩_in_ωB97M-V": 0.764}], "notes_on_the_results": {"doubts": ["Without the double hybrid the functionals' values of the reaction energy still span 67 kJ/mol, and no CCSD(T) decides between them."]}, "run_times": ["search over shapes, conformers and spins, with the learned potential OrbMol-v2, 3 runs (23 to 70 atoms): 96 to 1,508 s each on 4 vCPUs (AMD EPYC).", "PBE0-D3(BJ) relaxations and vibrations, in the DFT code (70 atoms): 160 s on one H200.", "single points in four functionals, with PBE0's charges and bond orders, in the DFT code (70 atoms): 52 s on one H200.", "PBE0-D3(BJ) relaxations and vibrations, in the DFT code (47 atoms): 4,505 s on 32 vCPUs (AMD EPYC).", "single points in four functionals, with PBE0's charges and bond orders, in the DFT code (47 atoms): 1,280 s on 32 vCPUs (AMD EPYC).", "PBE0-D3(BJ) relaxations and vibrations, in the DFT code (23 atoms): 204 s on 8 vCPUs (AMD EPYC).", "single points in four functionals, with PBE0's charges and bond orders, in the DFT code (23 atoms): 75 s on 8 vCPUs (AMD EPYC).", "PBE0 single points without and with spin–orbit coupling, in the DFT code (70 atoms): 71 s on 32 vCPUs (AMD EPYC).", "PBE0 single points without and with spin–orbit coupling, in the DFT code (47 atoms): 645 s on 16 vCPUs (AMD EPYC).", "PBE0 single points without and with spin–orbit coupling, in the DFT code (23 atoms): 44 s on 8 vCPUs (AMD EPYC).", "PBE0-D3(BJ) single points of the two unrelaxed fragments, in the DFT code (47 atoms): 64 s on 32 vCPUs (AMD EPYC)."]}